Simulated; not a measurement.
{"formula": "Ba4Ag2O", "space_group": "P2_1/m", "property": "Bader charges", "method": {"name": "r²SCAN, with Bader's analysis of the density", "program": "our DFT code", "known_error": "In our tests on over 100 crystals, our DFT code's and VASP's mean charges of an element differed by 0.01 e in the median, and by about 0.3 e at most, in perchlorates, where our DFT code's match a calculation with all the electrons."}, "notes": ["Sites are numbered by element in the order of the structure's list, and are given only where an element's atoms differ by 0.05 e or more.", "A Bader charge is not an oxidation state: in a salt it's usually smaller, and in an alloy it also counts how the atoms share the space.", "Our own script averages the atoms' charges, and gives any maximum of the density on a bond between two like atoms of a non-metal or metalloid to those atoms.", "Electrons between the atoms, as in an electride, count as an atom's unless the density has a maximum there."], "structure": {"cell": {"a": 7.766, "b": 8.067, "c": 9.294, "beta": 106.94}, "sites": [["Ba", "2e", 0.065, 0.25, 0.3656], ["Ba", "2e", 0.0899, 0.25, 0.9234], ["Ba", "4f", 0.4778, 0.0142, 0.2505], ["Ag", "2e", 0.7112, 0.25, 0.0466], ["Ag", "2e", 0.7442, 0.25, 0.5654], ["O", "2e", 0.2602, 0.25, 0.1947]], "relaxed_in": "r²SCAN", "starting_structure": "a calculated one from the Alexandria database"}, "values": {"mean_charges_e": {"Ba": 1.12, "Ag": -1.5, "O": -1.47}, "charges_of_unlike_sites_e": {"Ba1": 1.07, "Ba2": 1.07, "Ba3": 1.16}, "mean_basin_volumes_Å3": {"Ba": 37.7, "Ag": 54.7, "O": 18.5}}, "ground_state": {"method": "r²SCAN", "program": "our DFT code", "energy_above_hull_meV_per_atom": 39, "magnetic_order": "none"}, "run_times": {"this_property": ["Our DFT code, r²SCAN single point with Bader charges (14 atoms, 160 k-points): 26 s on 16 vCPUs (AMD EPYC)."]}}